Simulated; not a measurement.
{"material": "amorphous P₀.₇Ta₀.₃O₂.₅ on 3C-SiC", "family": "amorphous insulators on silicon, germanium and other cubic channels", "design": {"channel": "3C-SiC", "host": "P", "guest": "Ta", "share": 0.3, "nitrogen": 0}, "what": "one periodic stack of amorphous P₀.₇Ta₀.₃O₂.₅ and 3C-SiC(001), with two interfaces", "formula": "Ta7C60O80P17Si70", "method": "A stack is periodic, with two abrupt interfaces on 3C-SiC(001), and has no native oxide, interlayer, hydrogen or fixed charge. Both of the channel's faces end in Si. The insulator has just enough extra anions to take the electrons of the faces' cut bonds. The insulator was melted and quenched between the faces by the learned potential PET-MAD, with every mass set to 25 u, under restraints that keep the channel whole, its back bonds free of anions, the anions apart and the film unpolarised. Then r²SCAN relaxed it for up to about eight steps at one k-point, with the channel's inner planes held, and lined up the two sides by the potentials at their atoms. The insulator's edges are medians over 6 cells of the glass alone, which PET-MAD quenched and r²SCAN relaxed. They are from PBE0 with 1/ε∞ of exact exchange, in one snapshot of PET-MAD's zero-point and 300 K vibrations. The channel's edges are HSE06's at r²SCAN's lattice, with the valence edge raised as spin–orbit coupling raises r²SCAN's. The code is our DFT code, but for the channel's lattice and spin–orbit shift and the glass's ε∞, which are VASP's.", "check_against_measurements": {"summary": "This method failed its check, against internal photoemission from one group on 12 channels and photoemission from seven groups on silicon. Between channels, a change in the insulator's conduction edge over the channel's valence edge was 0.68 eV off (root mean square), where 0.5 was allowed and predicting no change gives 0.70. A change of insulator was 0.69 eV off for electrons, against 0.64, and 0.87 for holes, against 0.92. Without silica, both were about twice as far off as predicting no change. Against internal photoemission, the conduction edges of insulators other than silica lay 0.5 eV too low on silicon, on average, and 0.5 eV too high on germanium. Barriers for holes were 0.7 eV too high on average, and Al₂O₃'s and HfO₂'s on silicon 0.9 to 2.3 eV too high. Nine of the alloy channels weren't compared, SiGe among them. The channel's gap, which the barrier for electrons subtracts, is unchecked, as are the density, the permittivity and the bonds.", "properties": {}}, "caveats": ["The potential feels no long-range field, and it sets where the ions near the interface end up, and so the interface's dipole. Melting eight pairs again in r²SCAN moved their mean barriers by up to 0.7 eV, and the standard errors leave that out.", "A stack has a gap if r²SCAN gives it over 0.3 eV at its one k-point. The others are averaged in, and the mean is unsound if they are the majority.", "By our own rule, a cell is partly crystallised if its cations' strongest Bragg peak is over half a perfect crystal's. Glassy ones have 0.15 to 0.4 of it, and some lie between.", "The hybrid's gaps of these glasses can miss those of real films by about 2 eV either way. Silica's is 9.9 eV against a measured 8.9 (Afanas'ev and Stesmans, 2000)."], "this_stack": {"electron_barrier_ev": null, "hole_barrier_ev": null, "r2scan_gap_at_one_k_point_ev": 0.09}, "mean_of_all_stacks": {"electron_barrier_ev": null, "hole_barrier_ev": null, "percent_with_a_gap": 40.0}, "partly_crystallised": false, "strongest_bragg_peak_of_the_cations": 0.327, "mean_atom_of_the_channel_faces": {"bonds_to_insulator_anions": 2.1, "bonds_to_insulator_cations": 0.0, "bonds_along_the_face": 0.0, "share_with_under_four_bonds": 0.0}, "largest_force_left_ev_angstrom": 0.233, "quench_ps": 13.8, "structure_from_learned_potential": {"lattice_angstrom": [[8.708, 4.354, 0.0], [-4.354, 8.708, 0.0], [0.0, 0.0, 35.128]], "sites_fractional": [["Si", 0.9928, 0.0109, 0.3788], ["Si", 0.3027, 0.0992, 0.3705], ["Si", 0.1643, 0.4017, 0.3732], ["Si", 0.5367, 0.5041, 0.3721], ["Si", 0.4002, 0.7996, 0.371], ["Si", 0.6948, 0.8952, 0.3699], ["Si", 0.5953, 0.1983, 0.3701], ["Si", 0.8824, 0.2973, 0.3691], ["Si", 0.8153, 0.6061, 0.3685], ["Si", 0.102, 0.7057, 0.3695], ["C", 0.2469, 0.2569, 0.3432], ["C", 0.352, 0.9497, 0.3398], ["C", 0.4531, 0.6447, 0.3424], ["C", 0.553, 0.3516, 0.34], ["C", 0.6478, 0.0488, 0.3401], ["C", 0.7505, 0.7496, 0.3387], ["C", 0.849, 0.4508, 0.3386], ["C", 0.9454, 0.1479, 0.3415], ["C", 0.0482, 0.8576, 0.3419], ["C", 0.1466, 0.5506, 0.3399], ["Si", 0.0971, 0.1994, 0.3109], ["Si", 0.1979, 0.9015, 0.3107], ["Si", 0.301, 0.5972, 0.3107], ["Si", 0.398, 0.3039, 0.3109], ["Si", 0.4996, 0.9996, 0.3095], ["Si", 0.6005, 0.6989, 0.3096], ["Si", 0.7002, 0.4002, 0.3086], ["Si", 0.7993, 0.0978, 0.3101], ["Si", 0.9023, 0.804, 0.3103], ["Si", 0.9995, 0.5, 0.3087], ["C", 0.15, 0.05, 0.2789], ["C", 0.45, 0.15, 0.2789], ["C", 0.35, 0.45, 0.2789], ["C", 0.65, 0.55, 0.2789], ["C", 0.55, 0.85, 0.2789], ["C", 0.85, 0.95, 0.2789], ["C", 0.75, 0.25, 0.2789], ["C", 0.05, 0.35, 0.2789], ["C", 0.95, 0.65, 0.2789], ["C", 0.25, 0.75, 0.2789], ["Si", 0.0, 0.0, 0.2479], ["Si", 0.3, 0.1, 0.2479], ["Si", 0.2, 0.4, 0.2479], ["Si", 0.5, 0.5, 0.2479], ["Si", 0.4, 0.8, 0.2479], ["Si", 0.7, 0.9, 0.2479], ["Si", 0.6, 0.2, 0.2479], ["Si", 0.9, 0.3, 0.2479], ["Si", 0.8, 0.6, 0.2479], ["Si", 0.1, 0.7, 0.2479], ["C", 0.25, 0.25, 0.2169], ["C", 0.35, 0.95, 0.2169], ["C", 0.45, 0.65, 0.2169], ["C", 0.55, 0.35, 0.2169], ["C", 0.65, 0.05, 0.2169], ["C", 0.75, 0.75, 0.2169], ["C", 0.85, 0.45, 0.2169], ["C", 0.95, 0.15, 0.2169], ["C", 0.05, 0.85, 0.2169], ["C", 0.15, 0.55, 0.2169], ["Si", 0.1, 0.2, 0.1859], ["Si", 0.2, 0.9, 0.1859], ["Si", 0.3, 0.6, 0.1859], ["Si", 0.4, 0.3, 0.1859], ["Si", 0.5, 1.0, 0.1859], ["Si", 0.6, 0.7, 0.1859], ["Si", 0.7, 0.4, 0.1859], ["Si", 0.8, 0.1, 0.1859], ["Si", 0.9, 0.8, 0.1859], ["Si", 1.0, 0.5, 0.1859], ["C", 0.15, 0.05, 0.1549], ["C", 0.45, 0.15, 0.1549], ["C", 0.35, 0.45, 0.1549], ["C", 0.65, 0.55, 0.1549], ["C", 0.55, 0.85, 0.1549], ["C", 0.85, 0.95, 0.1549], ["C", 0.75, 0.25, 0.1549], ["C", 0.05, 0.35, 0.1549], ["C", 0.95, 0.65, 0.1549], ["C", 0.25, 0.75, 0.1549], ["Si", 0.0, 0.0, 0.124], ["Si", 0.3, 0.1, 0.124], ["Si", 0.2, 0.4, 0.124], ["Si", 0.5, 0.5, 0.124], ["Si", 0.4, 0.8, 0.124], ["Si", 0.7, 0.9, 0.124], ["Si", 0.6, 0.2, 0.124], ["Si", 0.9, 0.3, 0.124], ["Si", 0.8, 0.6, 0.124], ["Si", 0.1, 0.7, 0.124], ["C", 0.25, 0.25, 0.093], ["C", 0.35, 0.95, 0.093], ["C", 0.45, 0.65, 0.093], ["C", 0.55, 0.35, 0.093], ["C", 0.65, 0.05, 0.093], ["C", 0.75, 0.75, 0.093], ["C", 0.85, 0.45, 0.093], ["C", 0.95, 0.15, 0.093], ["C", 0.05, 0.85, 0.093], ["C", 0.15, 0.55, 0.093], ["Si", 0.102, 0.1963, 0.0612], ["Si", 0.2025, 0.9022, 0.0597], ["Si", 0.3007, 0.6005, 0.0629], ["Si", 0.3983, 0.3007, 0.0631], ["Si", 0.4971, 1.0, 0.0599], ["Si", 0.6027, 0.7013, 0.0602], ["Si", 0.7007, 0.3988, 0.0637], ["Si", 0.8017, 0.0969, 0.0617], ["Si", 0.8973, 0.8016, 0.0598], ["Si", 0.9984, 0.499, 0.0628], ["C", 0.1563, 0.0525, 0.0269], ["C", 0.4464, 0.1567, 0.0314], ["C", 0.3492, 0.4502, 0.0333], ["C", 0.6532, 0.5439, 0.0323], ["C", 0.5502, 0.85, 0.025], ["C", 0.8524, 0.953, 0.0285], ["C", 0.7481, 0.2511, 0.0341], ["C", 0.0497, 0.35, 0.0333], ["C", 0.9442, 0.6435, 0.0307], ["C", 0.2528, 0.7457, 0.0311], ["Si", 0.0119, 0.0022, 0.9912], ["Si", 0.3005, 0.1345, 0.996], ["Si", 0.1947, 0.4123, 0.0031], ["Si", 0.5032, 0.4877, 0.0033], ["Si", 0.4011, 0.7661, 0.9959], ["Si", 0.7008, 0.934, 0.9958], ["Si", 0.5977, 0.2117, 0.0032], ["Si", 0.9004, 0.2909, 0.0042], ["Si", 0.8033, 0.568, 0.9994], ["Si", 0.0984, 0.6941, 0.0021], ["O", 0.3384, 0.3918, 0.4686], ["O", 0.3589, 0.0674, 0.9578], ["Ta", 0.6687, 0.0633, 0.5768], ["O", 0.0461, 0.938, 0.7149], ["O", 0.2899, 0.8552, 0.6947], ["P", 0.9456, 0.2399, 0.6128], ["P", 0.1912, 0.07, 0.6261], ["O", 0.7052, 0.9693, 0.4723], ["O", 0.6432, 0.0796, 0.9788], ["O", 0.0307, 0.1208, 0.7704], ["Ta", 0.4557, 0.4993, 0.5745], ["O", 0.037, 0.1075, 0.6121], ["O", 0.2187, 0.3072, 0.7619], ["O", 0.0067, 0.6292, 0.8395], ["P", 0.3539, 0.5003, 0.4367], ["P", 0.7615, 0.5595, 0.5437], ["O", 0.0821, 0.007, 0.4793], ["O", 0.2754, 0.0383, 0.8754], ["O", 0.2441, 0.9465, 0.6088], ["O", 0.4645, 0.1856, 0.6664], ["O", 0.3814, 0.6405, 0.4484], ["Ta", 0.8815, 0.0708, 0.8191], ["P", 0.0534, 0.4813, 0.5649], ["P", 0.9993, 0.1324, 0.4629], ["O", 0.8746, 0.7749, 0.6442], ["O", 0.1487, 0.8018, 0.9], ["P", 0.587, 0.6922, 0.7047], ["O", 0.6459, 0.1519, 0.5249], ["O", 0.3139, 0.1217, 0.4899], ["O", 0.8562, 0.907, 0.8451], ["O", 0.7381, 0.6368, 0.9619], ["O", 0.2412, 0.2808, 0.9784], ["Ta", 0.8864, 0.0519, 0.7264], ["P", 0.1876, 0.1644, 0.7682], ["O", 0.0526, 0.1288, 0.8479], ["O", 0.7632, 0.8791, 0.9554], ["O", 0.7652, 0.1885, 0.8354], ["O", 0.7083, 0.9553, 0.62], ["O", 0.7942, 0.0139, 0.7699], ["O", 0.2473, 0.891, 0.5251], ["O", 0.3595, 0.379, 0.543], ["O", 0.5156, 0.1731, 0.5948], ["O", 0.2718, 0.2086, 0.6164], ["Ta", 0.9933, 0.7768, 0.8655], ["O", 0.7153, 0.4019, 0.6725], ["O", 0.1631, 0.0463, 0.3915], ["O", 0.4377, 0.3953, 0.6203], ["O", 0.2215, 0.4755, 0.412], ["O", 0.9577, 0.6518, 0.3911], ["P", 0.7584, 0.8607, 0.6543], ["O", 0.8652, 0.7259, 0.9067], ["O", 0.4585, 0.62, 0.9793], ["O", 0.9339, 0.1546, 0.9808], ["O", 0.7763, 0.5295, 0.5035], ["O", 0.4687, 0.6567, 0.5342], ["O", 0.2488, 0.7549, 0.3899], ["P", 0.7332, 0.7493, 0.9295], ["O", 0.5031, 0.6804, 0.5997], ["O", 0.2579, 0.1004, 0.806], ["O", 0.0207, 0.3378, 0.5849], ["O", 0.905, 0.5528, 0.5667], ["O", 0.5479, 0.8483, 0.3912], ["O", 0.7098, 0.7104, 0.5555], ["O", 0.5512, 0.3504, 0.9796], ["O", 0.5449, 0.9037, 0.5601], ["O", 0.8507, 0.2319, 0.7132], ["O", 0.7383, 0.2527, 0.3916], ["O", 0.2528, 0.0628, 0.7374], ["O", 0.6481, 0.4671, 0.5649], ["O", 0.9469, 0.4721, 0.7069], ["O", 0.1474, 0.5518, 0.9798], ["P", 0.2072, 0.0243, 0.511], ["O", 0.6023, 0.7538, 0.9097], ["O", 0.3308, 0.8162, 0.9572], ["O", 0.1484, 0.1447, 0.5368], ["O", 0.7829, 0.9708, 0.6865], ["O", 0.0863, 0.432, 0.5242], ["O", 0.0418, 0.8295, 0.9813], ["O", 0.0191, 0.3488, 0.3916], ["P", 0.1787, 0.037, 0.841], ["O", 0.8077, 0.2023, 0.5958], ["O", 0.4633, 0.4349, 0.4092], ["O", 0.1285, 0.8948, 0.8302], ["P", 0.1987, 0.967, 0.7042], ["O", 0.6917, 0.7258, 0.7331], ["O", 0.175, 0.0796, 0.6705], ["P", 0.8507, 0.3771, 0.6895], ["P", 0.5493, 0.7495, 0.5619], ["O", 0.8402, 0.9317, 0.3898], ["O", 0.0871, 0.2612, 0.4663], ["P", 0.4305, 0.236, 0.6289], ["O", 0.45, 0.1488, 0.3913], ["O", 0.6787, 0.5597, 0.3921], ["O", 0.8583, 0.4259, 0.9797], ["O", 0.6204, 0.7863, 0.6658], ["O", 0.9483, 0.3007, 0.6517], ["O", 0.8089, 0.9868, 0.5412], ["O", 0.0914, 0.0267, 0.947], ["P", 0.7508, 0.0558, 0.5036], ["Ta", 0.2406, 0.9455, 0.9253], ["O", 0.1679, 0.5545, 0.583], ["O", 0.8732, 0.1593, 0.4898], ["Ta", 0.232, 0.2996, 0.5062], ["O", 0.9536, 0.1012, 0.4232]]}, "structure_after_r2scan": {"lattice_angstrom": [[8.708, 4.354, 0.0], [-4.354, 8.708, 0.0], [0.0, 0.0, 35.128]], "sites_fractional": [["Si", 0.9946, 0.0102, 0.379], ["Si", 0.3041, 0.0998, 0.3704], ["Si", 0.1653, 0.3998, 0.3737], ["Si", 0.5362, 0.5036, 0.3732], ["Si", 0.4008, 0.7999, 0.3712], ["Si", 0.6951, 0.8958, 0.3701], ["Si", 0.5964, 0.1977, 0.3703], ["Si", 0.8834, 0.2969, 0.3695], ["Si", 0.8152, 0.6058, 0.3691], ["Si", 0.1024, 0.705, 0.37], ["C", 0.2476, 0.2572, 0.3433], ["C", 0.3524, 0.9497, 0.3399], ["C", 0.4533, 0.6441, 0.3429], ["C", 0.5528, 0.352, 0.3408], ["C", 0.6479, 0.0488, 0.3402], ["C", 0.7509, 0.7495, 0.3392], ["C", 0.8495, 0.4506, 0.3391], ["C", 0.9464, 0.1476, 0.3418], ["C", 0.0487, 0.8567, 0.342], ["C", 0.1473, 0.5494, 0.3406], ["Si", 0.0979, 0.1996, 0.3112], ["Si", 0.1987, 0.9014, 0.3108], ["Si", 0.3011, 0.5971, 0.311], ["Si", 0.3987, 0.3039, 0.3111], ["Si", 0.4999, 0.9995, 0.3096], ["Si", 0.6006, 0.6986, 0.31], ["Si", 0.7002, 0.4004, 0.3091], ["Si", 0.7997, 0.0976, 0.3103], ["Si", 0.9019, 0.8036, 0.3104], ["Si", 0.9998, 0.4999, 0.3092], ["C", 0.15, 0.05, 0.2789], ["C", 0.45, 0.15, 0.2789], ["C", 0.35, 0.45, 0.2789], ["C", 0.65, 0.55, 0.2789], ["C", 0.55, 0.85, 0.2789], ["C", 0.85, 0.95, 0.2789], ["C", 0.75, 0.25, 0.2789], ["C", 0.05, 0.35, 0.2789], ["C", 0.95, 0.65, 0.2789], ["C", 0.25, 0.75, 0.2789], ["Si", 0.0, 0.0, 0.2479], ["Si", 0.3, 0.1, 0.2479], ["Si", 0.2, 0.4, 0.2479], ["Si", 0.5, 0.5, 0.2479], ["Si", 0.4, 0.8, 0.2479], ["Si", 0.7, 0.9, 0.2479], ["Si", 0.6, 0.2, 0.2479], ["Si", 0.9, 0.3, 0.2479], ["Si", 0.8, 0.6, 0.2479], ["Si", 0.1, 0.7, 0.2479], ["C", 0.25, 0.25, 0.2169], ["C", 0.35, 0.95, 0.2169], ["C", 0.45, 0.65, 0.2169], ["C", 0.55, 0.35, 0.2169], ["C", 0.65, 0.05, 0.2169], ["C", 0.75, 0.75, 0.2169], ["C", 0.85, 0.45, 0.2169], ["C", 0.95, 0.15, 0.2169], ["C", 0.05, 0.85, 0.2169], ["C", 0.15, 0.55, 0.2169], ["Si", 0.1, 0.2, 0.1859], ["Si", 0.2, 0.9, 0.1859], ["Si", 0.3, 0.6, 0.1859], ["Si", 0.4, 0.3, 0.1859], ["Si", 0.5, 1.0, 0.1859], ["Si", 0.6, 0.7, 0.1859], ["Si", 0.7, 0.4, 0.1859], ["Si", 0.8, 0.1, 0.1859], ["Si", 0.9, 0.8, 0.1859], ["Si", 1.0, 0.5, 0.1859], ["C", 0.15, 0.05, 0.1549], ["C", 0.45, 0.15, 0.1549], ["C", 0.35, 0.45, 0.1549], ["C", 0.65, 0.55, 0.1549], ["C", 0.55, 0.85, 0.1549], ["C", 0.85, 0.95, 0.1549], ["C", 0.75, 0.25, 0.1549], ["C", 0.05, 0.35, 0.1549], ["C", 0.95, 0.65, 0.1549], ["C", 0.25, 0.75, 0.1549], ["Si", 0.0, 0.0, 0.124], ["Si", 0.3, 0.1, 0.124], ["Si", 0.2, 0.4, 0.124], ["Si", 0.5, 0.5, 0.124], ["Si", 0.4, 0.8, 0.124], ["Si", 0.7, 0.9, 0.124], ["Si", 0.6, 0.2, 0.124], ["Si", 0.9, 0.3, 0.124], ["Si", 0.8, 0.6, 0.124], ["Si", 0.1, 0.7, 0.124], ["C", 0.25, 0.25, 0.093], ["C", 0.35, 0.95, 0.093], ["C", 0.45, 0.65, 0.093], ["C", 0.55, 0.35, 0.093], ["C", 0.65, 0.05, 0.093], ["C", 0.75, 0.75, 0.093], ["C", 0.85, 0.45, 0.093], ["C", 0.95, 0.15, 0.093], ["C", 0.05, 0.85, 0.093], ["C", 0.15, 0.55, 0.093], ["Si", 0.1034, 0.1976, 0.0612], ["Si", 0.2037, 0.9016, 0.0599], ["Si", 0.3006, 0.6008, 0.0629], ["Si", 0.3984, 0.3026, 0.0633], ["Si", 0.4971, 0.0009, 0.0603], ["Si", 0.6023, 0.7004, 0.0602], ["Si", 0.701, 0.4001, 0.0635], ["Si", 0.7996, 0.102, 0.0633], ["Si", 0.899, 0.7967, 0.061], ["Si", 0.9984, 0.4983, 0.0626], ["C", 0.1631, 0.0537, 0.0267], ["C", 0.4499, 0.1586, 0.032], ["C", 0.3492, 0.4515, 0.033], ["C", 0.6546, 0.5449, 0.0314], ["C", 0.5476, 0.8506, 0.0258], ["C", 0.8265, 0.9454, 0.0347], ["C", 0.7497, 0.2507, 0.0339], ["C", 0.0507, 0.3488, 0.0327], ["C", 0.9438, 0.6438, 0.0299], ["C", 0.2523, 0.747, 0.0308], ["Si", 0.0476, 0.0112, 0.9854], ["Si", 0.31, 0.1399, 0.9965], ["Si", 0.1952, 0.4144, 0.0031], ["Si", 0.5032, 0.4892, 0.0033], ["Si", 0.4008, 0.7675, 0.9963], ["Si", 0.6944, 0.9336, 0.9968], ["Si", 0.5994, 0.213, 0.0034], ["Si", 0.9024, 0.2857, 0.0045], ["Si", 0.8049, 0.5648, 0.9983], ["Si", 0.0975, 0.6976, 0.0025], ["O", 0.3363, 0.3941, 0.4717], ["O", 0.3712, 0.0755, 0.9579], ["Ta", 0.7038, 0.0163, 0.5797], ["O", 0.0386, 0.952, 0.7242], ["O", 0.2748, 0.8305, 0.717], ["P", 0.985, 0.1735, 0.6161], ["P", 0.2262, 0.0026, 0.6321], ["O", 0.7174, 0.9471, 0.4717], ["O", 0.6438, 0.0797, 0.9792], ["O", 0.0241, 0.1536, 0.7736], ["Ta", 0.4656, 0.4596, 0.5835], ["O", 0.0817, 0.0469, 0.6127], ["O", 0.2127, 0.3306, 0.7561], ["O", 0.0025, 0.6654, 0.8359], ["P", 0.3525, 0.4993, 0.4384], ["P", 0.7821, 0.5119, 0.5578], ["O", 0.1044, 0.9915, 0.4807], ["O", 0.2895, 0.0656, 0.874], ["O", 0.2747, 0.869, 0.6209], ["O", 0.4905, 0.1363, 0.6734], ["O", 0.3733, 0.6402, 0.4506], ["Ta", 0.8839, 0.1041, 0.8244], ["P", 0.0774, 0.4383, 0.5772], ["P", 0.0126, 0.115, 0.4662], ["O", 0.9616, 0.8146, 0.6575], ["O", 0.169, 0.8198, 0.897], ["P", 0.6468, 0.6709, 0.7112], ["O", 0.665, 0.1105, 0.5297], ["O", 0.3304, 0.1138, 0.4919], ["O", 0.8632, 0.9414, 0.8518], ["O", 0.7508, 0.6307, 0.9587], ["O", 0.2419, 0.2816, 0.9786], ["Ta", 0.8781, 0.0646, 0.7323], ["P", 0.1815, 0.1924, 0.768], ["O", 0.0578, 0.1643, 0.8529], ["O", 0.7692, 0.8745, 0.9591], ["O", 0.7682, 0.2199, 0.8417], ["O", 0.7558, 0.9188, 0.6246], ["O", 0.7906, 0.0357, 0.777], ["O", 0.2755, 0.8803, 0.5269], ["O", 0.377, 0.3521, 0.5472], ["O", 0.5619, 0.1272, 0.6025], ["O", 0.315, 0.1315, 0.6192], ["Ta", 0.0022, 0.8049, 0.8653], ["O", 0.7282, 0.3266, 0.654], ["O", 0.1643, 0.047, 0.3913], ["O", 0.4503, 0.3386, 0.6256], ["O", 0.2234, 0.4674, 0.4134], ["O", 0.958, 0.6519, 0.3916], ["P", 0.8181, 0.8527, 0.6618], ["O", 0.8838, 0.7449, 0.9081], ["O", 0.4596, 0.6227, 0.9793], ["O", 0.9353, 0.1382, 0.9834], ["O", 0.804, 0.4881, 0.5177], ["O", 0.4981, 0.6166, 0.5427], ["O", 0.2496, 0.7539, 0.3901], ["P", 0.7468, 0.7536, 0.9296], ["O", 0.5144, 0.6394, 0.6091], ["O", 0.254, 0.149, 0.8078], ["O", 0.0667, 0.3007, 0.6022], ["O", 0.9241, 0.4979, 0.5823], ["O", 0.5484, 0.8487, 0.3915], ["O", 0.7344, 0.6641, 0.5703], ["O", 0.5511, 0.3508, 0.98], ["O", 0.5718, 0.8596, 0.5697], ["O", 0.8312, 0.2425, 0.7166], ["O", 0.7402, 0.2499, 0.3919], ["O", 0.2465, 0.0753, 0.7422], ["O", 0.6615, 0.4238, 0.5764], ["O", 0.9409, 0.4476, 0.6845], ["O", 0.1467, 0.5551, 0.9801], ["P", 0.2276, 0.011, 0.5128], ["O", 0.6185, 0.7652, 0.9085], ["O", 0.3354, 0.8248, 0.9573], ["O", 0.1652, 0.1247, 0.5395], ["O", 0.7866, 0.9651, 0.693], ["O", 0.0964, 0.3916, 0.536], ["O", 0.0397, 0.8409, 0.9831], ["O", 0.0206, 0.345, 0.3923], ["P", 0.1816, 0.0751, 0.842], ["O", 0.86, 0.1494, 0.5918], ["O", 0.4662, 0.4382, 0.4118], ["O", 0.1282, 0.9349, 0.8299], ["P", 0.1947, 0.9546, 0.715], ["O", 0.7001, 0.7496, 0.7434], ["O", 0.1973, 0.0359, 0.6751], ["P", 0.8517, 0.3297, 0.678], ["P", 0.5732, 0.7053, 0.5721], ["O", 0.8403, 0.9351, 0.3898], ["O", 0.0941, 0.2475, 0.4709], ["P", 0.4641, 0.1801, 0.6347], ["O", 0.4506, 0.1494, 0.3916], ["O", 0.6793, 0.5592, 0.3928], ["O", 0.8595, 0.4192, 0.9798], ["O", 0.7131, 0.733, 0.6709], ["O", 0.9562, 0.1959, 0.6584], ["O", 0.8248, 0.9356, 0.54], ["O", 0.1137, 0.0345, 0.9427], ["P", 0.7659, 0.0206, 0.505], ["Ta", 0.2708, 0.9563, 0.9218], ["O", 0.195, 0.5177, 0.5922], ["O", 0.889, 0.1276, 0.4948], ["Ta", 0.2458, 0.2859, 0.5092], ["O", 0.9615, 0.0885, 0.4269]]}, "definitions": "The barrier for holes is the channel's valence edge less the insulator's, and that for electrons is the insulator's conduction edge less the channel's. By our own rule, the glass's valence edge passes over one filled level for every 20 anions, which in oxides usually puts it 0.2 to 0.7 eV under the highest, and with nitrogen can put it further. Its conduction edge passes over up to as many empty levels that are spread over fewer than ten atoms.", "notes_on_the_results": {"why_null": "Most of this design's stacks have no gap, so charge can cross their interfaces and pin the line-up. The mean barriers are left null, as are those of each stack with no gap."}, "run_times": ["r²SCAN and HSE06 on the channel's crystal in our DFT code (8 atoms): 9 s on 16 vCPUs (AMD EPYC).", "melt, quench and vibrations of the glass with PET-MAD, 6 runs (105 atoms): 1,469 to 3,062 s each on 4 vCPUs (AMD EPYC, Intel Xeon).", "r²SCAN relaxation of the glass in our DFT code, 6 runs (105 atoms): 200 to 850 s each on 16 vCPUs (AMD EPYC, Intel Xeon).", "levels of the glass in our DFT code, once with HSE06 and twice with dielectric-dependent PBE0, 6 runs (105 atoms): 244 to 574 s each on 16 vCPUs (AMD EPYC, Intel Xeon).", "melt and quench of the insulator on the channel with PET-MAD, 10 runs (234 atoms): 765 to 1,192 s each on 16 vCPUs (AMD EPYC).", "r²SCAN relaxation of the stack in our DFT code, 10 runs (234 atoms): 120 to 383 s each on 16 vCPUs (AMD EPYC, Intel Xeon)."]}